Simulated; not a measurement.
{"formula": "Li8Pb3", "space_group": "R-3m", "property": "Bader charges", "method": {"name": "r²SCAN, with Bader's analysis of the density", "program": "our DFT code", "known_error": "In our tests on over 100 crystals, our DFT code's and VASP's mean charges of an element differed by 0.01 e in the median, and by about 0.3 e at most, in perchlorates, where our DFT code's match a calculation with all the electrons."}, "notes": ["Sites are numbered by element in the order of the structure's list, and are given only where an element's atoms differ by 0.05 e or more.", "A Bader charge is not an oxidation state: in a salt it's usually smaller, and in an alloy it also counts how the atoms share the space.", "Our own script averages the atoms' charges, and gives any maximum of the density on a bond between two like atoms of a non-metal or metalloid to those atoms.", "Electrons between the atoms, as in an electride, count as an atom's unless the density has a maximum there.", "The values leave out spin–orbit coupling."], "values": {"mean_charges_e": {"Li": 0.85, "Pb": -2.27}, "charges_of_unlike_sites_e": {"Pb1": -2.77, "Pb2": -2.02}, "mean_basin_volumes_Å3": {"Li": 4.1, "Pb": 58.3}}, "structure": {"cell": {"a": 4.742, "c": 32.027}, "sites": [["Li", "6c", 0, 0, 0.0883], ["Li", "6c", 0, 0, 0.1787], ["Li", "6c", 0, 0, 0.273], ["Li", "6c", 0, 0, 0.362], ["Pb", "3a", 0, 0, 0], ["Pb", "6c", 0, 0, 0.4528]], "relaxed_in": "r²SCAN", "starting_structure": "a measured one from the Crystallography Open Database"}, "ground_state": {"method": "r²SCAN", "program": "our DFT code", "energy_above_hull_meV_per_atom": 0, "magnetic_order": "none"}, "run_times": {"this_property": ["Our DFT code, r²SCAN single point with Bader charges (11 atoms, 512 k-points): 16 s on 4 vCPUs (AMD EPYC)."]}}